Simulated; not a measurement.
{"formula": "Np2AsON", "space_group": "P3m1", "property": "electric field gradients and quadrupole couplings", "method": {"name": "r²SCAN", "program": "dft", "known_error": "In our tests on 74 crystals, none a known magnet or with a U, 83 quadrupole couplings lay typically 10% from the measured ones, but small ones can be far off, and in four salts with nearly degenerate d orbitals Fe's Mössbauer splittings were mostly 1.6 to 3 times too large."}, "notes": ["The gradients are for atoms at rest. Vzz is the tensor's principal value of largest size. A coupling is the size of eQVzz/h, for the isotope's tabulated quadrupole moment Q (Stone, IAEA, INDC(NDS)-0833, 2021). A site's number counts its element's sites in the structure's order.", "Spin–orbit coupling is left out, which can move the gradients at and beside Np. In our tests it moved some heavy elements' by next to nothing, and Bi's in Bi₂Se₃ by over half.", "The gradients are those of the magnetic state, whose order, uneven filling of the orbitals or slight distortion can give a site a gradient or an asymmetry that the structure's symmetry forbids. Where it makes a site's atoms differ, the largest is given. An NQR line leaves out the hyperfine field of that order, which would split it.", "The remaining notes are on the crystal's structure and ground state.", "A partly filled 5f shell has several states in r²SCAN, and a calculation can end in one that is up to 0.1 eV per atom above the lowest, with another gap and another ranking of the magnetic orders. In our tests, r²SCAN's volumes for metals with moments on uranium, plutonium or americium ran from 6% too small to 15% too large.", "The ground state's moments on neptunium are the spins alone, without the orbital moments that spin–orbit coupling brings. The real moments on neptunium, and their order, may be quite different, and in many such metals they vanish.", "DFT can miss strong correlation in the 5f bands of neptunium, so the real states at the Fermi level may be quite different.", "r²SCAN can give a metal moments that are too large, or that the real one lacks, and can choose the wrong order."], "caution": "Some of these results are doubtful; see the notes after them.", "values": {"sites": {"Np1": {"Vzz_1e21_V_per_m2": null}, "Np2": {"Vzz_1e21_V_per_m2": null}, "As": {"Vzz_1e21_V_per_m2": 2.94, "asymmetry": 0.0, "Vzz_axis": "along c", "isotope": "75As", "quadrupole_coupling_size_MHz": 22.1, "highest_NQR_line_MHz": 11.1}, "O": {"Vzz_1e21_V_per_m2": -1.73, "asymmetry": 0.0, "isotope": "17O", "quadrupole_coupling_size_MHz": 1.07, "highest_NQR_line_MHz": 0.321}, "N": {"Vzz_1e21_V_per_m2": -0.57, "asymmetry": 0.0, "isotope": "14N", "quadrupole_coupling_size_MHz": 0.28, "highest_NQR_line_MHz": 0.21}}}, "structure": {"cell": {"a": 3.87, "c": 6.771}, "sites": [["Np", "1a", 0, 0, 0], ["Np", "1b", "1/3", "2/3", 0.431], ["As", "1c", "2/3", "1/3", 0.7126], ["O", "1a", 0, 0, 0.3434], ["N", "1b", "1/3", "2/3", 0.0931]], "relaxed_in": "r²SCAN", "starting_structure": "a guess, made by putting other elements into another crystal's structure, and relaxing or resizing it with learned potentials"}, "ground_state": {"method": "r²SCAN", "program": "dft", "energy_above_hull_meV_per_atom": 0, "magnetic_order": "ferromagnetic"}, "notes_on_the_results": {"notes": ["In 10²¹ V/m², Vzz comes out as +9.34 (asymmetry 0.00) at Np1 and −11.0 (asymmetry 0.00) at Np2. That isn't given as a value, since the f shell may be partly filled, and this calculation can't be relied on for which of its orbitals are filled.", "By Löwdin's projections, As's p orbital along the axis of Vzz holds 1.18 electrons, and the two across it 1.23 each on average. These counts move charge from anions to cations, so they compare only between sites with like neighbours, and to about 0.03 electron. In our tests an imbalance of under 0.2 electron followed the gradient poorly.", "At O and N, a coarser mesh of k-points may change the gradient by up to a quarter, or by 0.04 × 10²¹ V/m² where it is small.", "The remaining notes are on the crystal's structure and ground state.", "The ground state's bands, in r²SCAN, touch or overlap only slightly, and that functional can close a real gap.", "Spin–orbit coupling takes the ground state's density of states at the Fermi level from 0.17 to 0.21 per eV per atom."]}, "run_times": {"this_property": ["r²SCAN single point with electric field gradients, 2 runs (5 atoms, spin-polarised): 84 s (2,890 k-points) and 3.5 min (5,184 k-points) on 16 vCPUs (Intel Xeon).", "r²SCAN single point (5 atoms, 1,352 k-points, spin-polarised): 3.2 min on 4 vCPUs (Intel Xeon).", "Together these used 92 vCPU-minutes."]}}